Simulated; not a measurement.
{"formula": "ThSe2I2", "space_group": "P-1", "property": "Bader charges", "method": {"name": "r²SCAN+rVV10, with Bader's analysis of the density", "program": "our DFT code", "known_error": "In our tests on over 100 crystals, our DFT code's and VASP's mean charges of an element differed by 0.01 e in the median, and by about 0.3 e at most, in perchlorates, where our DFT code's match a calculation with all the electrons."}, "notes": ["A Bader charge is not an oxidation state: in a salt it's usually smaller, and in an alloy it also counts how the atoms share the space.", "Our own script averages the atoms' charges, and gives any maximum of the density on a bond between two like atoms of a non-metal or metalloid to those atoms.", "The values leave out spin–orbit coupling.", "The remaining notes are on the crystal's structure and ground state.", "The gap in r²SCAN+rVV10 is typically 20 to 30% too narrow, by our tests."], "values": {"mean_charges_e": {"Th": 2.17, "Se": -0.51, "I": -0.58}, "mean_basin_volumes_Å3": {"Th": 21.8, "Se": 33.7, "I": 47.3}}, "structure": {"cell": {"a": 7.674, "b": 7.846, "c": 8.067, "alpha": 64.2, "beta": 66.75, "gamma": 60.93}, "sites": [["Th", "2i", 0.139, 0.2159, 0.0032], ["Se", "2i", 0.0599, 0.5992, 0.6821], ["Se", "2i", 0.2399, 0.4608, 0.1198], ["I", "2i", 0.1987, 0.9823, 0.7373], ["I", "2i", 0.4108, 0.8074, 0.2617]], "relaxed_in": "r²SCAN+rVV10", "starting_structure": "a calculated one from the Alexandria database"}, "ground_state": {"method": "r²SCAN+rVV10", "program": "our DFT code", "energy_above_hull_meV_per_atom": 0, "magnetic_order": "none"}, "run_times": {"this_property": ["Our DFT code, r²SCAN+rVV10 single point with Bader charges (10 atoms, 5×5×5 k-mesh): 26 s on 16 vCPUs (Intel Xeon)."]}}